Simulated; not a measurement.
{"formula": "MgNiPuO6", "space_group": "C2/c", "property": "electric field gradients and quadrupole couplings", "method": {"name": "r²SCAN+U (U = 2.4 eV on Ni and 1 eV on Pu)", "program": "our DFT code", "known_error": "In our tests on 74 crystals, none a known magnet or with a U, 83 quadrupole couplings lay typically 10% from the measured ones, but small ones can be far off, and in four salts with nearly degenerate d orbitals Fe's Mössbauer splittings were mostly 1.6 to 3 times too large."}, "notes": ["The gradients are for atoms at rest. Vzz is the tensor's principal value of largest size. A coupling is the size of eQVzz/h, for the isotope's tabulated quadrupole moment Q (Stone, IAEA, INDC(NDS)-0833, 2021). A site's number counts its element's sites in the structure's order.", "Spin–orbit coupling is left out, which can move the gradients at and beside Pu. In our tests it moved some heavy elements' by next to nothing, and Bi's in Bi₂Se₃ by over half.", "The gradient at Ni is less sure than the known error says. In our repeats of gradients over 0.3 × 10²¹ V/m² that passed our other checks, our DFT code's and VASP's sizes differed by over a quarter at 17 of 48 sites of Ni and 12 of 44 of Ir, against 4% of all others.", "The gradients are those of the magnetic state, whose order, uneven filling of the orbitals or slight distortion can give a site a gradient or an asymmetry that the structure's symmetry forbids. Where it makes a site's atoms differ, the largest is given. An NQR line leaves out the hyperfine field of that order, which would split it.", "The remaining notes are on the crystal's structure and ground state.", "In our tests on oxides, the gap in r²SCAN with a U missed measured ones by 0.5 eV on average, and was about as often too wide as too narrow.", "r²SCAN+U can choose the wrong magnetic order, or give one to a crystal that really has none."], "caution": "The crystal's structure or ground state is in some doubt; see the notes after the results.", "values": {"sites": {"Mg": {"Vzz_1e21_V_per_m2": 0.8, "asymmetry": 0.27, "Vzz_axis": "towards a neighbouring O", "isotope": "25Mg", "quadrupole_coupling_size_MHz": 3.83, "highest_NQR_line_MHz": 1.13}, "Ni": {"Vzz_1e21_V_per_m2": -4.75, "asymmetry": 0.06, "isotope": "61Ni", "quadrupole_coupling_size_MHz": 18.6, "highest_NQR_line_MHz": 9.31}, "Pu": {"Vzz_1e21_V_per_m2": null}, "O1": {"Vzz_1e21_V_per_m2": -7.87, "asymmetry": 0.79, "isotope": "17O", "quadrupole_coupling_size_MHz": 4.87, "highest_NQR_line_MHz": 1.33}, "O2": {"Vzz_1e21_V_per_m2": -8.39, "asymmetry": 0.75, "isotope": "17O", "quadrupole_coupling_size_MHz": 5.2, "highest_NQR_line_MHz": 1.43}, "O3": {"Vzz_1e21_V_per_m2": -5.41, "asymmetry": 0.69, "isotope": "17O", "quadrupole_coupling_size_MHz": 3.35, "highest_NQR_line_MHz": 0.934}}}, "structure": {"cell": {"a": 5.201, "b": 8.554, "c": 9.146, "beta": 91.81}, "sites": [["Mg", "4a", 0, 0, 0], ["Ni", "4e", 0, 0.3259, 0.25], ["Pu", "4e", 0, 0.6653, 0.25], ["O", "8f", 0.1476, 0.4898, 0.3682], ["O", "8f", 0.1619, 0.1711, 0.3639], ["O", "8f", 0.1622, 0.1739, 0.8711]], "relaxed_in": "r²SCAN+U (U = 2.4 eV on Ni and 1 eV on Pu)", "starting_structure": "a calculated one from the Alexandria database"}, "ground_state": {"method": "r²SCAN+U", "program": "our DFT code", "energy_above_hull_meV_per_atom": 181, "magnetic_order": "antiferromagnetic"}, "notes_on_the_results": {"notes": ["In 10²¹ V/m², Vzz comes out as −36.1 (asymmetry 0.51) at Pu. That isn't given as a value, since the f shell may be partly filled, and this calculation can't be relied on for which of its orbitals are filled.", "The remaining notes are on the crystal's structure and ground state.", "The crystal's relaxation began in space group P-31c with 18 atoms in the primitive cell, and didn't keep that symmetry.", "The ground state's moments on plutonium are the spins alone, without the orbital moments that spin–orbit coupling brings. The real moments on plutonium, and their order, may be quite different, or they may vanish.", "Against the structure on which the magnetic orders were first compared, the lowest one's relaxation strains the crystal by up to 3.4% and shifts atoms by up to 0.08 Å.", "The electrons with a U may settle in several states, and this is the lowest that a search found in this cell."]}, "run_times": {"this_property": ["Our DFT code, r²SCAN+U single point with electric field gradients (36 atoms, 112 k-points, spin-polarised): 83 s on 16 vCPUs (Intel Xeon)."]}}